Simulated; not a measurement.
{"formula": "KBiCdCl6", "space_group": "P-31c", "property": "refractive index and optical absorption", "method": {"name": "r²SCAN+rVV10 by independent particles, moved to HSE06's gap, without excitons, local fields, phonons or spin–orbit coupling", "program": "dft", "known_error": "In our tests on 54 crystals with direct gaps over 1.2 eV, it missed the refractive index measured below the gap by 3% on average, while Abbe numbers were about a quarter too high, and absorption near the edge was often only half the measured."}, "notes": ["If p, d or f levels of Bi form a band edge, spin–orbit coupling mixes them, which can shrink the spread between polarisations.", "The onsets share the error of HSE06's gap. In our tests on 56 compounds of Tl, Pb or Bi, HSE06 without spin–orbit coupling missed the measured gap by 0.5 eV on average, and was usually too wide.", "The remaining notes are on the crystal's structure and ground state.", "Without spin–orbit coupling, the gap in r²SCAN+rVV10 of a compound of Pb, Bi or Po can be far wider than the real one, as it is in PbTe and Bi₂Te₃.", "With spin–orbit coupling a gap in r²SCAN+rVV10 is usually too narrow, so it needn't be nearer the real one than the gap without."], "caution": "Some of these results are doubtful; see the notes after them.", "structure": {"cell": {"a": 6.936, "c": 13.066}, "sites": [["K", "2b", 0, 0, 0], ["Bi", "2c", "1/3", "2/3", 0.25], ["Cd", "2d", "2/3", "1/3", 0.25], ["Cl", "12i", 0.0097, 0.3728, 0.6334]], "relaxed_in": "r²SCAN+rVV10", "starting_structure": "a calculated one from the Alexandria database"}, "values": {"refractive_index_at_long_wavelengths": 1.84, "electronic_permittivity": 3.4, "refractive_index_at_589_nm": 1.89, "refractive_index_at_589_nm_by_polarisation": {"across c": 1.91, "along c": 1.87}, "birefringence_at_long_wavelengths": 0.034, "birefringence_at_589_nm": 0.038, "abbe_number": 24, "onset_of_direct_absorption_at_1_per_μm_eV": 5.1, "onset_above_band_gap_eV": 0.09, "onset_of_direct_absorption_at_10_per_μm_eV": 5.21, "direct_absorption_at_589_nm_per_μm": 0, "efficiency_of_an_ideal_solar_cell_0.5_μm_thick_by_direct_absorption_percent": 0.0}, "ground_state": {"method": "r²SCAN+rVV10", "program": "dft", "energy_above_hull_meV_per_atom": 20, "magnetic_order": "none"}, "notes_on_the_results": {"notes": ["Every transition is moved up by 0.56 eV, which makes the least direct gap 5.10 eV, as in HSE06. The band gap in HSE06 is 5.01 eV, and without phonons nothing is absorbed between the two.", "The transition across r²SCAN+rVV10's least direct gap, at Γ, is allowed: its Kane energy 2|p|²/m is 1.13 eV, as a mean over polarisations (0.00 across c and 3.4 along c).", "Some polarisation reaches 1 per μm at 5.10 eV, and at 5.20 eV all of them do, a spread of 0.10 eV. By axis, it is first reached at 5.20 eV across c and 5.10 eV along c.", "Up to 12 eV, the mean ε₂, smoothed by 0.1 eV, has peaks of 6.7 at 5.5 eV, 7.3 at 6.6 eV and 3.8 at 9.6 eV.", "Spin–orbit coupling, which is left out, narrows the least direct gap by 1.11 eV, and may move the onsets by as much."]}, "run_times": {"this_property": ["HSE06 single point with band energies (18 atoms, 12 k-points, bands at 4 k-points): 34 s on 16 vCPUs (Intel Xeon).", "r²SCAN+rVV10 single point with independent-particle optics (18 atoms, 48 k-points, 182 bands, k·p interpolation between the k-points): 2.8 min on 4 vCPUs (Intel Xeon).", "r²SCAN+rVV10 single point with independent-particle optics (18 atoms, 48 k-points, 1 k-point for the optics, 53 empty bands): 70 s on 4 vCPUs (Intel Xeon).", "Together these used 25 vCPU-minutes."]}}